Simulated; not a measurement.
{"formula": "TbCoGe", "space_group": "Pnma", "property": "electric field gradients and quadrupole couplings", "method": {"name": "r²SCAN", "program": "our DFT code", "known_error": "In our tests on 74 crystals, none a known magnet or with a U, 83 quadrupole couplings lay typically 10% from the measured ones, but small ones can be far off, and in four salts with nearly degenerate d orbitals Fe's Mössbauer splittings were mostly 1.6 to 3 times too large."}, "notes": ["The gradients are for atoms at rest. Vzz is the tensor's principal value of largest size. A coupling is the size of eQVzz/h, for the isotope's tabulated quadrupole moment Q (Stone, IAEA, INDC(NDS)-0833, 2021).", "The gradients are those of the magnetic state, whose order, uneven filling of the orbitals or slight distortion can give a site a gradient or an asymmetry that the structure's symmetry forbids. Where it makes a site's atoms differ, the largest is given. An NQR line leaves out the hyperfine field of that order, which would split it.", "In our tests on five metals of lanthanides with 4f in the core, each relaxed in both codes, our DFT code's and VASP's gradients at atoms other than the lanthanide and Pt differed by up to a quarter, and small ones and their asymmetries by more.", "Any hyperfine field from the 4f moments of Tb is left out.", "The remaining notes are on the crystal's structure and ground state.", "A real form can lie above another if it is made at high pressure or temperature. DFT can also misrank two forms, as r²SCAN puts rutile above anatase, and hcp Co above bcc.", "Tb is calculated as trivalent, with its 4f electrons held in the core, so their moment and levels are left out. Its PAW file is pslibrary's, regenerated with an added f projector that was set by agreement with VASP.", "r²SCAN puts the magnetic metals Cr, Fe and Co too low in energy beside many of their compounds, so one that has been made can seem unstable, most of all where that element is among its competing phases.", "A non-collinear magnetic order, of which none was calculated, may be lower.", "r²SCAN can give a metal moments that are too large, or that the real one lacks, and can choose the wrong order."], "caution": "Some of these results are doubtful; see the notes after them.", "structure": {"cell": {"a": 7.027, "b": 4.304, "c": 7.065}, "sites": [["Tb", "4c", 0.0206, 0.25, 0.2005], ["Co", "4c", 0.3433, 0.25, 0.9305], ["Ge", "4c", 0.2006, 0.25, 0.6026]], "relaxed_in": "r²SCAN", "starting_structure": "a calculated one from the Materials Project"}, "values": {"sites": {"Tb": {"Vzz_1e21_V_per_m2": null}, "Co": {"Vzz_1e21_V_per_m2": 4.69, "asymmetry": 0.64, "Vzz_axis": "at 89° to its shortest bond (to Ge)", "isotope": "59Co", "quadrupole_coupling_size_MHz": 47.6, "highest_NQR_line_MHz": 9.77}, "Ge": {"Vzz_1e21_V_per_m2": -2.93, "asymmetry": 0.85, "isotope": "73Ge", "quadrupole_coupling_size_MHz": 13.9, "highest_NQR_line_MHz": 2.17}}}, "ground_state": {"method": "r²SCAN", "program": "our DFT code", "energy_above_hull_meV_per_atom": 25, "magnetic_order_without_4f_moments": "antiferromagnetic"}, "notes_on_the_results": {"notes": ["In 10²¹ V/m², Vzz comes out as +8.12 (asymmetry 0.83) at Tb. That isn't given as a value, since the 4f electrons are frozen as a round shell, which leaves out their own gradient.", "By Löwdin's projections, Co's d orbitals hold 7.83 electrons, and dxy + dx²−y² − (dxz + dyz)/2 − dz² is +0.11, with z along the axis of Vzz. These counts move charge from anions to cations, so they compare only between sites with like neighbours, and to about 0.03 electron. A positive imbalance makes Vzz more positive, but uneven p orbitals, which aren't counted, often outweigh it.", "At Ge, a coarser mesh of k-points may change the gradient by up to a quarter, or by 0.04 × 10²¹ V/m² where it is small.", "Where the asymmetry is near 1, Vzz's sign and axis say little.", "The remaining notes are on the crystal's structure and ground state.", "The crystal lies 25 meV per atom above another structure of this formula, one built by analogy with a form of CeCoGe, in space group P4/nmm."]}, "run_times": {"this_property": ["Our DFT code, r²SCAN single point with electric field gradients, 2 runs (12 atoms, spin-polarised): 54 s (400 k-points) and 1.7 min (882 k-points) on 16 vCPUs (AMD EPYC).", "Our DFT code, r²SCAN single point (12 atoms, 400 k-points, spin-polarised): 83 s on 16 vCPUs (AMD EPYC).", "Together these used 64 vCPU-minutes."]}}